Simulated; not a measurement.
{"series": "on β-Si₃N₄(0001) with 6.0 NH₂ and 6.0 NH per nm², at a grafted M–NH₂: TiCl₄ binds at N–H and loses Cl as HCl", "what_changes": "the hydroxide or amide that is grafted beneath", "about": "These values are gathered from the members' own records, and the series may have further members that aren't given here. A pair of members is compared in the methods that have both. The methods disagree on it if two put it in opposite orders, each by more than any stated margin, and it's otherwise too close to tell if one is within that margin. Signs are counted likewise. A percentage is null where the mean size is within the margin. Agreement between methods doesn't show that they're right.", "quantities": [{"quantity": "the barrier from the lowest earlier minimum on the surface to the saddle, in eV", "methods_and_checks": [{"for": ["Al(NH₂)₂", "B(NH₂)₂"], "about": "Plane-wave PAW DFT on slabs in VASP 6.6.1, with no zero-point terms. A learned potential proposed the structures, r²SCAN+rVV10 converged them, and any other method is a single point on those. This sort of step missed our check against measurements. Against 4 measured apparent activation energies, of silanes with silica's OH and of water with Al–CH₃, with zero-point terms added, r²SCAN+rVV10 was off by 0.27 eV on average (31% of their mean size), and too low in 2. On the same structures the error was 0.26 eV (30%) in HSE06-D3(BJ), 0.28 eV (33%) in rev-vdW-DF2, 0.48 eV (56%) in RPBE. Of 5 differences over 0.3 eV between those cases, r²SCAN+rVV10 had the right sign in 3, and was off by 0.45 eV (55%) on average. One reference was measured in supercritical CO₂, and one is our slope through two measured rates. No barrier of a metal precursor, or on a nitride, was checked. As a rough test of energies, one molecule's ligand exchanges in r²SCAN+rVV10 released this share of a whole cycle's measured heat, which includes the film's condensation: 72% for Al₂O₃. These checks, and any counts of repeated searches, are from calculations in our DFT code, another code. On our DFT code's structures for 81 cases, VASP's barriers and energies differed from that code's by a mean 0.016 eV in r²SCAN+rVV10 (1.4% of their mean size), by 0.009 eV or less in HSE06-D3(BJ) and RPBE (under 1%), and by 0.031 eV in rev-vdW-DF2 (3%). In the 38 quickest of 64 cases that were repeated whole, r²SCAN+rVV10's values differed by a median 0.013 eV (1%). But three of those searches ended with another path or site, and had values up to fourfold, or 1.5 eV, apart. RPBE has no dispersion term, so can put a state that dispersion binds, as it does a large adsorbed molecule, far too high. The methods' agreement is therefore also counted without it."}, {"for": ["Ga(NH₂)₂", "Ta(NH₂)₄"], "about": "Plane-wave PAW DFT on slabs in VASP 6.6.1, with no zero-point terms. A learned potential proposed the structures, r²SCAN+rVV10 converged them, and any other method is a single point on those. This sort of step missed our check against measurements. Against 4 measured apparent activation energies, of silanes with silica's OH and of water with Al–CH₃, with zero-point terms added, r²SCAN+rVV10 was off by 0.27 eV on average (31% of their mean size), and too low in 2. On the same structures the error was 0.26 eV (30%) in HSE06-D3(BJ), 0.28 eV (33%) in rev-vdW-DF2, 0.48 eV (56%) in RPBE. Of 5 differences over 0.3 eV between those cases, r²SCAN+rVV10 had the right sign in 3, and was off by 0.45 eV (55%) on average. One reference was measured in supercritical CO₂, and one is our slope through two measured rates. No barrier of a metal precursor, or on a nitride, was checked. As a rough test of energies, one molecule's ligand exchanges in r²SCAN+rVV10 released this share of a whole cycle's measured heat, which includes the film's condensation: 72% for Al₂O₃. These checks, and any counts of repeated searches, are from calculations in our DFT code, another code. On our DFT code's structures for 81 cases, VASP's barriers and energies differed from that code's by a mean 0.016 eV in r²SCAN+rVV10 (1.4% of their mean size), by 0.009 eV or less in HSE06-D3(BJ) and RPBE (under 1%), and by 0.031 eV in rev-vdW-DF2 (3%). In the 38 quickest of 64 cases that were repeated whole, r²SCAN+rVV10's values differed by a median 0.013 eV (1%). But three of those searches ended with another path or site, and had values up to fourfold, or 1.5 eV, apart. RPBE has no dispersion term, so can put a state that dispersion binds, as it does a large adsorbed molecule, far too high. The methods' agreement is therefore also counted without it. A value “on a cluster” is a hybrid's on the slab, corrected to the named method on a cluster that is cut from it, and so isn't independent of that hybrid's."}], "members": [{"member": "Al(NH₂)₂", "r²SCAN+rVV10": 1.14, "HSE06-D3(BJ)": 1.09, "rev-vdW-DF2": 1.13, "RPBE": 1.44}, {"member": "B(NH₂)₂", "note": "Its own record lists a doubt.", "r²SCAN+rVV10": 1.28, "HSE06-D3(BJ)": 1.33, "rev-vdW-DF2": 1.14, "RPBE": 0.7}, {"member": "Ga(NH₂)₂", "note": "Its own record lists a doubt. Its largest rise ends at a product far above its lowest.", "r²SCAN+rVV10": 0.96, "HSE06-D3(BJ)": 0.89, "rev-vdW-DF2": 0.89, "RPBE": 0.88, "ωB97M-V on a cluster": 1.1}, {"member": "Ta(NH₂)₄", "note": "Its own record lists a doubt. Its path starts with one bond already parted, for which no saddle was located.", "r²SCAN+rVV10": 1.3, "HSE06-D3(BJ)": 1.29, "rev-vdW-DF2": 1.2, "RPBE": 0.99, "ωB97M-V on a cluster": 1.49}], "agreement": {"margin": 0.03, "all methods but RPBE and ωB97M-V on a cluster": {"on_each_member's_sign": {"agree": 4, "disagree": 0}, "on_each_pair's_order": {"agree": 4, "disagree": 1, "too_close_to_tell": 1}}, "all methods": {"on_each_member's_sign": {"agree": 4, "disagree": 0}, "on_each_pair's_order": {"agree": 2, "disagree": 4}}, "HSE06-D3(BJ) against r²SCAN+rVV10": {"on_each_member's_sign": {"agree": 4, "disagree": 0}, "on_each_pair's_order": {"agree": 5, "disagree": 0, "too_close_to_tell": 1}, "mean_difference": -0.02, "mean_absolute_difference_as_percent_of_the_mean_size": 3.8, "mean_absolute_difference_in_changes_between_members_as_percent_of_their_mean_size": 34.5}, "rev-vdW-DF2 against r²SCAN+rVV10": {"on_each_member's_sign": {"agree": 4, "disagree": 0}, "on_each_pair's_order": {"agree": 4, "disagree": 0, "too_close_to_tell": 2}, "mean_difference": -0.08, "mean_absolute_difference_as_percent_of_the_mean_size": 6.8, "mean_absolute_difference_in_changes_between_members_as_percent_of_their_mean_size": 36.2}, "RPBE against r²SCAN+rVV10": {"on_each_member's_sign": {"agree": 4, "disagree": 0}, "on_each_pair's_order": {"agree": 2, "disagree": 3, "too_close_to_tell": 1}, "mean_difference": -0.168, "mean_absolute_difference_as_percent_of_the_mean_size": 27.1, "mean_absolute_difference_in_changes_between_members_as_percent_of_their_mean_size": 247.4}, "ωB97M-V on a cluster against r²SCAN+rVV10": {"on_each_member's_sign": {"agree": 2, "disagree": 0}, "on_each_pair's_order": {"agree": 1, "disagree": 0}, "mean_difference": 0.165, "mean_absolute_difference_as_percent_of_the_mean_size": 14.6, "mean_absolute_difference_in_changes_between_members_as_percent_of_their_mean_size": 14.7}}}, {"quantity": "the largest rise on the whole way from the reactants to the products, any desorption included, in eV", "methods_and_checks": [{"for": ["Al(NH₂)₂", "B(NH₂)₂"], "about": "Plane-wave PAW DFT on slabs in VASP 6.6.1, with no zero-point terms. A learned potential proposed the structures, r²SCAN+rVV10 converged them, and any other method is a single point on those. This sort of step missed our check against measurements. Against 4 measured apparent activation energies, of silanes with silica's OH and of water with Al–CH₃, with zero-point terms added, r²SCAN+rVV10 was off by 0.27 eV on average (31% of their mean size), and too low in 2. On the same structures the error was 0.26 eV (30%) in HSE06-D3(BJ), 0.28 eV (33%) in rev-vdW-DF2, 0.48 eV (56%) in RPBE. Of 5 differences over 0.3 eV between those cases, r²SCAN+rVV10 had the right sign in 3, and was off by 0.45 eV (55%) on average. One reference was measured in supercritical CO₂, and one is our slope through two measured rates. No barrier of a metal precursor, or on a nitride, was checked. As a rough test of energies, one molecule's ligand exchanges in r²SCAN+rVV10 released this share of a whole cycle's measured heat, which includes the film's condensation: 72% for Al₂O₃. These checks, and any counts of repeated searches, are from calculations in our DFT code, another code. On our DFT code's structures for 81 cases, VASP's barriers and energies differed from that code's by a mean 0.016 eV in r²SCAN+rVV10 (1.4% of their mean size), by 0.009 eV or less in HSE06-D3(BJ) and RPBE (under 1%), and by 0.031 eV in rev-vdW-DF2 (3%). In the 38 quickest of 64 cases that were repeated whole, r²SCAN+rVV10's values differed by a median 0.013 eV (1%). But three of those searches ended with another path or site, and had values up to fourfold, or 1.5 eV, apart. RPBE has no dispersion term, so can put a state that dispersion binds, as it does a large adsorbed molecule, far too high. The methods' agreement is therefore also counted without it."}, {"for": ["Ga(NH₂)₂", "Ta(NH₂)₄"], "about": "Plane-wave PAW DFT on slabs in VASP 6.6.1, with no zero-point terms. A learned potential proposed the structures, r²SCAN+rVV10 converged them, and any other method is a single point on those. This sort of step missed our check against measurements. Against 4 measured apparent activation energies, of silanes with silica's OH and of water with Al–CH₃, with zero-point terms added, r²SCAN+rVV10 was off by 0.27 eV on average (31% of their mean size), and too low in 2. On the same structures the error was 0.26 eV (30%) in HSE06-D3(BJ), 0.28 eV (33%) in rev-vdW-DF2, 0.48 eV (56%) in RPBE. Of 5 differences over 0.3 eV between those cases, r²SCAN+rVV10 had the right sign in 3, and was off by 0.45 eV (55%) on average. One reference was measured in supercritical CO₂, and one is our slope through two measured rates. No barrier of a metal precursor, or on a nitride, was checked. As a rough test of energies, one molecule's ligand exchanges in r²SCAN+rVV10 released this share of a whole cycle's measured heat, which includes the film's condensation: 72% for Al₂O₃. These checks, and any counts of repeated searches, are from calculations in our DFT code, another code. On our DFT code's structures for 81 cases, VASP's barriers and energies differed from that code's by a mean 0.016 eV in r²SCAN+rVV10 (1.4% of their mean size), by 0.009 eV or less in HSE06-D3(BJ) and RPBE (under 1%), and by 0.031 eV in rev-vdW-DF2 (3%). In the 38 quickest of 64 cases that were repeated whole, r²SCAN+rVV10's values differed by a median 0.013 eV (1%). But three of those searches ended with another path or site, and had values up to fourfold, or 1.5 eV, apart. RPBE has no dispersion term, so can put a state that dispersion binds, as it does a large adsorbed molecule, far too high. The methods' agreement is therefore also counted without it. A value “on a cluster” is a hybrid's on the slab, corrected to the named method on a cluster that is cut from it, and so isn't independent of that hybrid's."}], "members": [{"member": "Al(NH₂)₂", "r²SCAN+rVV10": 1.27, "HSE06-D3(BJ)": 1.16, "rev-vdW-DF2": 1.17, "RPBE": 1.44}, {"member": "B(NH₂)₂", "note": "Its own record lists a doubt.", "r²SCAN+rVV10": 1.99, "HSE06-D3(BJ)": 1.96, "rev-vdW-DF2": 1.76, "RPBE": 0.91}, {"member": "Ga(NH₂)₂", "note": "Its own record lists a doubt. Its largest rise ends at a product far above its lowest.", "r²SCAN+rVV10": 1.94, "HSE06-D3(BJ)": 1.86, "rev-vdW-DF2": 1.76, "RPBE": 1.09, "ωB97M-V on a cluster": 1.87}, {"member": "Ta(NH₂)₄", "note": "Its own record lists a doubt. Its path starts with one bond already parted, for which no saddle was located.", "r²SCAN+rVV10": 1.68, "HSE06-D3(BJ)": 1.61, "rev-vdW-DF2": 1.55, "RPBE": 0.99, "ωB97M-V on a cluster": 1.62}], "agreement": {"margin": 0.03, "all methods but RPBE and ωB97M-V on a cluster": {"on_each_member's_sign": {"agree": 4, "disagree": 0}, "on_each_pair's_order": {"agree": 5, "disagree": 0, "too_close_to_tell": 1}}, "all methods": {"on_each_member's_sign": {"agree": 4, "disagree": 0}, "on_each_pair's_order": {"agree": 1, "disagree": 5}}, "HSE06-D3(BJ) against r²SCAN+rVV10": {"on_each_member's_sign": {"agree": 4, "disagree": 0}, "on_each_pair's_order": {"agree": 6, "disagree": 0}, "mean_difference": -0.0725, "mean_absolute_difference_as_percent_of_the_mean_size": 4.2, "mean_absolute_difference_in_changes_between_members_as_percent_of_their_mean_size": 10.3}, "rev-vdW-DF2 against r²SCAN+rVV10": {"on_each_member's_sign": {"agree": 4, "disagree": 0}, "on_each_pair's_order": {"agree": 5, "disagree": 0, "too_close_to_tell": 1}, "mean_difference": -0.16, "mean_absolute_difference_as_percent_of_the_mean_size": 9.3, "mean_absolute_difference_in_changes_between_members_as_percent_of_their_mean_size": 18.2}, "RPBE against r²SCAN+rVV10": {"on_each_member's_sign": {"agree": 4, "disagree": 0}, "on_each_pair's_order": {"agree": 1, "disagree": 5}, "mean_difference": -0.613, "mean_absolute_difference_as_percent_of_the_mean_size": 40.6, "mean_absolute_difference_in_changes_between_members_as_percent_of_their_mean_size": 161.6}, "ωB97M-V on a cluster against r²SCAN+rVV10": {"on_each_member's_sign": {"agree": 2, "disagree": 0}, "on_each_pair's_order": {"agree": 1, "disagree": 0}, "mean_difference": -0.065, "mean_absolute_difference_as_percent_of_the_mean_size": 3.6, "mean_absolute_difference_in_changes_between_members_as_percent_of_their_mean_size": 3.8}}}, {"quantity": "the saddle's energy from the gas, in eV", "methods_and_checks": [{"for": ["Al(NH₂)₂", "B(NH₂)₂"], "about": "Plane-wave PAW DFT on slabs in VASP 6.6.1, with no zero-point terms. A learned potential proposed the structures, r²SCAN+rVV10 converged them, and any other method is a single point on those. This sort of step missed our check against measurements. Against 4 measured apparent activation energies, of silanes with silica's OH and of water with Al–CH₃, with zero-point terms added, r²SCAN+rVV10 was off by 0.27 eV on average (31% of their mean size), and too low in 2. On the same structures the error was 0.26 eV (30%) in HSE06-D3(BJ), 0.28 eV (33%) in rev-vdW-DF2, 0.48 eV (56%) in RPBE. Of 5 differences over 0.3 eV between those cases, r²SCAN+rVV10 had the right sign in 3, and was off by 0.45 eV (55%) on average. One reference was measured in supercritical CO₂, and one is our slope through two measured rates. No barrier of a metal precursor, or on a nitride, was checked. As a rough test of energies, one molecule's ligand exchanges in r²SCAN+rVV10 released this share of a whole cycle's measured heat, which includes the film's condensation: 72% for Al₂O₃. These checks, and any counts of repeated searches, are from calculations in our DFT code, another code. On our DFT code's structures for 81 cases, VASP's barriers and energies differed from that code's by a mean 0.016 eV in r²SCAN+rVV10 (1.4% of their mean size), by 0.009 eV or less in HSE06-D3(BJ) and RPBE (under 1%), and by 0.031 eV in rev-vdW-DF2 (3%). In the 38 quickest of 64 cases that were repeated whole, r²SCAN+rVV10's values differed by a median 0.013 eV (1%). But three of those searches ended with another path or site, and had values up to fourfold, or 1.5 eV, apart. RPBE has no dispersion term, so can put a state that dispersion binds, as it does a large adsorbed molecule, far too high. The methods' agreement is therefore also counted without it."}, {"for": ["Ga(NH₂)₂", "Ta(NH₂)₄"], "about": "Plane-wave PAW DFT on slabs in VASP 6.6.1, with no zero-point terms. A learned potential proposed the structures, r²SCAN+rVV10 converged them, and any other method is a single point on those. This sort of step missed our check against measurements. Against 4 measured apparent activation energies, of silanes with silica's OH and of water with Al–CH₃, with zero-point terms added, r²SCAN+rVV10 was off by 0.27 eV on average (31% of their mean size), and too low in 2. On the same structures the error was 0.26 eV (30%) in HSE06-D3(BJ), 0.28 eV (33%) in rev-vdW-DF2, 0.48 eV (56%) in RPBE. Of 5 differences over 0.3 eV between those cases, r²SCAN+rVV10 had the right sign in 3, and was off by 0.45 eV (55%) on average. One reference was measured in supercritical CO₂, and one is our slope through two measured rates. No barrier of a metal precursor, or on a nitride, was checked. As a rough test of energies, one molecule's ligand exchanges in r²SCAN+rVV10 released this share of a whole cycle's measured heat, which includes the film's condensation: 72% for Al₂O₃. These checks, and any counts of repeated searches, are from calculations in our DFT code, another code. On our DFT code's structures for 81 cases, VASP's barriers and energies differed from that code's by a mean 0.016 eV in r²SCAN+rVV10 (1.4% of their mean size), by 0.009 eV or less in HSE06-D3(BJ) and RPBE (under 1%), and by 0.031 eV in rev-vdW-DF2 (3%). In the 38 quickest of 64 cases that were repeated whole, r²SCAN+rVV10's values differed by a median 0.013 eV (1%). But three of those searches ended with another path or site, and had values up to fourfold, or 1.5 eV, apart. RPBE has no dispersion term, so can put a state that dispersion binds, as it does a large adsorbed molecule, far too high. The methods' agreement is therefore also counted without it. A value “on a cluster” is a hybrid's on the slab, corrected to the named method on a cluster that is cut from it, and so isn't independent of that hybrid's."}], "members": [{"member": "Al(NH₂)₂", "r²SCAN+rVV10": -0.98, "HSE06-D3(BJ)": -1.2, "rev-vdW-DF2": -0.78, "RPBE": 0.56}, {"member": "B(NH₂)₂", "note": "Its own record lists a doubt.", "r²SCAN+rVV10": -0.37, "HSE06-D3(BJ)": -0.45, "rev-vdW-DF2": -0.25, "RPBE": 0.65}, {"member": "Ga(NH₂)₂", "note": "Its own record lists a doubt. Its largest rise ends at a product far above its lowest.", "r²SCAN+rVV10": -1.12, "HSE06-D3(BJ)": -1.29, "rev-vdW-DF2": -0.95, "RPBE": -0.01, "ωB97M-V on a cluster": -1.09}, {"member": "Ta(NH₂)₄", "note": "Its own record lists a doubt. Its path starts with one bond already parted, for which no saddle was located.", "r²SCAN+rVV10": -0.87, "HSE06-D3(BJ)": -1.01, "rev-vdW-DF2": -0.69, "RPBE": 0.41, "ωB97M-V on a cluster": -0.85}], "agreement": {"margin": 0.03, "all methods but RPBE and ωB97M-V on a cluster": {"on_each_member's_sign": {"agree": 4, "disagree": 0}, "on_each_pair's_order": {"agree": 6, "disagree": 0}}, "all methods": {"on_each_member's_sign": {"agree": 0, "disagree": 3, "too_close_to_tell": 1}, "on_each_pair's_order": {"agree": 5, "disagree": 1}}, "HSE06-D3(BJ) against r²SCAN+rVV10": {"on_each_member's_sign": {"agree": 4, "disagree": 0}, "on_each_pair's_order": {"agree": 6, "disagree": 0}, "mean_difference": -0.152, "mean_absolute_difference_as_percent_of_the_mean_size": 18.3, "mean_absolute_difference_in_changes_between_members_as_percent_of_their_mean_size": 19.1}, "rev-vdW-DF2 against r²SCAN+rVV10": {"on_each_member's_sign": {"agree": 4, "disagree": 0}, "on_each_pair's_order": {"agree": 6, "disagree": 0}, "mean_difference": 0.168, "mean_absolute_difference_as_percent_of_the_mean_size": 20.1, "mean_absolute_difference_in_changes_between_members_as_percent_of_their_mean_size": 10.6}, "RPBE against r²SCAN+rVV10": {"on_each_member's_sign": {"agree": 0, "disagree": 3, "too_close_to_tell": 1}, "on_each_pair's_order": {"agree": 5, "disagree": 1}, "mean_difference": 1.24, "mean_absolute_difference_as_percent_of_the_mean_size": 148.2, "mean_absolute_difference_in_changes_between_members_as_percent_of_their_mean_size": 73.3}, "ωB97M-V on a cluster against r²SCAN+rVV10": {"on_each_member's_sign": {"agree": 2, "disagree": 0}, "on_each_pair's_order": {"agree": 1, "disagree": 0}, "mean_difference": 0.025, "mean_absolute_difference_as_percent_of_the_mean_size": 2.5, "mean_absolute_difference_in_changes_between_members_as_percent_of_their_mean_size": 4.0}}}, {"quantity": "the adsorption energy, in eV", "methods_and_checks": [{"for": ["Al(NH₂)₂", "B(NH₂)₂"], "about": "Plane-wave PAW DFT on slabs in VASP 6.6.1, with no zero-point terms. A learned potential proposed the structures, r²SCAN+rVV10 converged them, and any other method is a single point on those. This sort of step missed our check against measurements. Against 4 measured apparent activation energies, of silanes with silica's OH and of water with Al–CH₃, with zero-point terms added, r²SCAN+rVV10 was off by 0.27 eV on average (31% of their mean size), and too low in 2. On the same structures the error was 0.26 eV (30%) in HSE06-D3(BJ), 0.28 eV (33%) in rev-vdW-DF2, 0.48 eV (56%) in RPBE. Of 5 differences over 0.3 eV between those cases, r²SCAN+rVV10 had the right sign in 3, and was off by 0.45 eV (55%) on average. One reference was measured in supercritical CO₂, and one is our slope through two measured rates. No barrier of a metal precursor, or on a nitride, was checked. As a rough test of energies, one molecule's ligand exchanges in r²SCAN+rVV10 released this share of a whole cycle's measured heat, which includes the film's condensation: 72% for Al₂O₃. These checks, and any counts of repeated searches, are from calculations in our DFT code, another code. On our DFT code's structures for 81 cases, VASP's barriers and energies differed from that code's by a mean 0.016 eV in r²SCAN+rVV10 (1.4% of their mean size), by 0.009 eV or less in HSE06-D3(BJ) and RPBE (under 1%), and by 0.031 eV in rev-vdW-DF2 (3%). In the 38 quickest of 64 cases that were repeated whole, r²SCAN+rVV10's values differed by a median 0.013 eV (1%). But three of those searches ended with another path or site, and had values up to fourfold, or 1.5 eV, apart. RPBE has no dispersion term, so can put a state that dispersion binds, as it does a large adsorbed molecule, far too high. The methods' agreement is therefore also counted without it."}, {"for": ["Ga(NH₂)₂"], "about": "Plane-wave PAW DFT on slabs in VASP 6.6.1, with no zero-point terms. A learned potential proposed the structures, r²SCAN+rVV10 converged them, and any other method is a single point on those. This sort of step missed our check against measurements. Against 4 measured apparent activation energies, of silanes with silica's OH and of water with Al–CH₃, with zero-point terms added, r²SCAN+rVV10 was off by 0.27 eV on average (31% of their mean size), and too low in 2. On the same structures the error was 0.26 eV (30%) in HSE06-D3(BJ), 0.28 eV (33%) in rev-vdW-DF2, 0.48 eV (56%) in RPBE. Of 5 differences over 0.3 eV between those cases, r²SCAN+rVV10 had the right sign in 3, and was off by 0.45 eV (55%) on average. One reference was measured in supercritical CO₂, and one is our slope through two measured rates. No barrier of a metal precursor, or on a nitride, was checked. As a rough test of energies, one molecule's ligand exchanges in r²SCAN+rVV10 released this share of a whole cycle's measured heat, which includes the film's condensation: 72% for Al₂O₃. These checks, and any counts of repeated searches, are from calculations in our DFT code, another code. On our DFT code's structures for 81 cases, VASP's barriers and energies differed from that code's by a mean 0.016 eV in r²SCAN+rVV10 (1.4% of their mean size), by 0.009 eV or less in HSE06-D3(BJ) and RPBE (under 1%), and by 0.031 eV in rev-vdW-DF2 (3%). In the 38 quickest of 64 cases that were repeated whole, r²SCAN+rVV10's values differed by a median 0.013 eV (1%). But three of those searches ended with another path or site, and had values up to fourfold, or 1.5 eV, apart. RPBE has no dispersion term, so can put a state that dispersion binds, as it does a large adsorbed molecule, far too high. The methods' agreement is therefore also counted without it. A value “on a cluster” is a hybrid's on the slab, corrected to the named method on a cluster that is cut from it, and so isn't independent of that hybrid's."}], "members": [{"member": "Al(NH₂)₂", "r²SCAN+rVV10": -2.13, "HSE06-D3(BJ)": -2.29, "rev-vdW-DF2": -1.91, "RPBE": -0.88}, {"member": "B(NH₂)₂", "note": "Its own record lists a doubt.", "r²SCAN+rVV10": -1.66, "HSE06-D3(BJ)": -1.78, "rev-vdW-DF2": -1.39, "RPBE": -0.05}, {"member": "Ga(NH₂)₂", "note": "Its own record lists a doubt. Its largest rise ends at a product far above its lowest.", "r²SCAN+rVV10": -2.08, "HSE06-D3(BJ)": -2.19, "rev-vdW-DF2": -1.84, "RPBE": -0.88, "ωB97M-V on a cluster": -2.2}], "agreement": {"margin": 0.03, "all methods but RPBE and ωB97M-V on a cluster": {"on_each_member's_sign": {"agree": 3, "disagree": 0}, "on_each_pair's_order": {"agree": 3, "disagree": 0}}, "all methods": {"on_each_member's_sign": {"agree": 3, "disagree": 0}, "on_each_pair's_order": {"agree": 2, "disagree": 0, "too_close_to_tell": 1}}, "HSE06-D3(BJ) against r²SCAN+rVV10": {"on_each_member's_sign": {"agree": 3, "disagree": 0}, "on_each_pair's_order": {"agree": 3, "disagree": 0}, "mean_difference": -0.13, "mean_absolute_difference_as_percent_of_the_mean_size": 6.6, "mean_absolute_difference_in_changes_between_members_as_percent_of_their_mean_size": 10.6}, "rev-vdW-DF2 against r²SCAN+rVV10": {"on_each_member's_sign": {"agree": 3, "disagree": 0}, "on_each_pair's_order": {"agree": 3, "disagree": 0}, "mean_difference": 0.243, "mean_absolute_difference_as_percent_of_the_mean_size": 12.4, "mean_absolute_difference_in_changes_between_members_as_percent_of_their_mean_size": 10.6}, "RPBE against r²SCAN+rVV10": {"on_each_member's_sign": {"agree": 3, "disagree": 0}, "on_each_pair's_order": {"agree": 2, "disagree": 0, "too_close_to_tell": 1}, "mean_difference": 1.35, "mean_absolute_difference_as_percent_of_the_mean_size": 69.2, "mean_absolute_difference_in_changes_between_members_as_percent_of_their_mean_size": 87.2}}}, {"quantity": "the reaction energy, in eV", "methods_and_checks": [{"for": ["Al(NH₂)₂", "B(NH₂)₂"], "about": "Plane-wave PAW DFT on slabs in VASP 6.6.1, with no zero-point terms. A learned potential proposed the structures, r²SCAN+rVV10 converged them, and any other method is a single point on those. This sort of step missed our check against measurements. Against 4 measured apparent activation energies, of silanes with silica's OH and of water with Al–CH₃, with zero-point terms added, r²SCAN+rVV10 was off by 0.27 eV on average (31% of their mean size), and too low in 2. On the same structures the error was 0.26 eV (30%) in HSE06-D3(BJ), 0.28 eV (33%) in rev-vdW-DF2, 0.48 eV (56%) in RPBE. Of 5 differences over 0.3 eV between those cases, r²SCAN+rVV10 had the right sign in 3, and was off by 0.45 eV (55%) on average. One reference was measured in supercritical CO₂, and one is our slope through two measured rates. No barrier of a metal precursor, or on a nitride, was checked. As a rough test of energies, one molecule's ligand exchanges in r²SCAN+rVV10 released this share of a whole cycle's measured heat, which includes the film's condensation: 72% for Al₂O₃. These checks, and any counts of repeated searches, are from calculations in our DFT code, another code. On our DFT code's structures for 81 cases, VASP's barriers and energies differed from that code's by a mean 0.016 eV in r²SCAN+rVV10 (1.4% of their mean size), by 0.009 eV or less in HSE06-D3(BJ) and RPBE (under 1%), and by 0.031 eV in rev-vdW-DF2 (3%). In the 38 quickest of 64 cases that were repeated whole, r²SCAN+rVV10's values differed by a median 0.013 eV (1%). But three of those searches ended with another path or site, and had values up to fourfold, or 1.5 eV, apart. RPBE has no dispersion term, so can put a state that dispersion binds, as it does a large adsorbed molecule, far too high. The methods' agreement is therefore also counted without it."}, {"for": ["Ga(NH₂)₂", "Ta(NH₂)₄"], "about": "Plane-wave PAW DFT on slabs in VASP 6.6.1, with no zero-point terms. A learned potential proposed the structures, r²SCAN+rVV10 converged them, and any other method is a single point on those. This sort of step missed our check against measurements. Against 4 measured apparent activation energies, of silanes with silica's OH and of water with Al–CH₃, with zero-point terms added, r²SCAN+rVV10 was off by 0.27 eV on average (31% of their mean size), and too low in 2. On the same structures the error was 0.26 eV (30%) in HSE06-D3(BJ), 0.28 eV (33%) in rev-vdW-DF2, 0.48 eV (56%) in RPBE. Of 5 differences over 0.3 eV between those cases, r²SCAN+rVV10 had the right sign in 3, and was off by 0.45 eV (55%) on average. One reference was measured in supercritical CO₂, and one is our slope through two measured rates. No barrier of a metal precursor, or on a nitride, was checked. As a rough test of energies, one molecule's ligand exchanges in r²SCAN+rVV10 released this share of a whole cycle's measured heat, which includes the film's condensation: 72% for Al₂O₃. These checks, and any counts of repeated searches, are from calculations in our DFT code, another code. On our DFT code's structures for 81 cases, VASP's barriers and energies differed from that code's by a mean 0.016 eV in r²SCAN+rVV10 (1.4% of their mean size), by 0.009 eV or less in HSE06-D3(BJ) and RPBE (under 1%), and by 0.031 eV in rev-vdW-DF2 (3%). In the 38 quickest of 64 cases that were repeated whole, r²SCAN+rVV10's values differed by a median 0.013 eV (1%). But three of those searches ended with another path or site, and had values up to fourfold, or 1.5 eV, apart. RPBE has no dispersion term, so can put a state that dispersion binds, as it does a large adsorbed molecule, far too high. The methods' agreement is therefore also counted without it. A value “on a cluster” is a hybrid's on the slab, corrected to the named method on a cluster that is cut from it, and so isn't independent of that hybrid's."}], "members": [{"member": "Al(NH₂)₂", "r²SCAN+rVV10": -0.86, "HSE06-D3(BJ)": -1.13, "rev-vdW-DF2": -0.74, "RPBE": -0.13}, {"member": "B(NH₂)₂", "note": "Its own record lists a doubt.", "r²SCAN+rVV10": -0.02, "HSE06-D3(BJ)": -0.21, "rev-vdW-DF2": 0.09, "RPBE": 0.84}, {"member": "Ga(NH₂)₂", "note": "Its own record lists a doubt. Its largest rise ends at a product far above its lowest.", "r²SCAN+rVV10": -0.75, "HSE06-D3(BJ)": -0.95, "rev-vdW-DF2": -0.61, "RPBE": -0.04}, {"member": "Ta(NH₂)₄", "note": "Its own record lists a doubt.", "r²SCAN+rVV10": -0.49, "HSE06-D3(BJ)": -0.7, "rev-vdW-DF2": -0.35, "RPBE": 0.31, "ωB97M-V on a cluster": -0.71}], "agreement": {"margin": 0.03, "all methods but RPBE and ωB97M-V on a cluster": {"on_each_member's_sign": {"agree": 3, "disagree": 1}, "on_each_pair's_order": {"agree": 6, "disagree": 0}}, "all methods": {"on_each_member's_sign": {"agree": 2, "disagree": 2}, "on_each_pair's_order": {"agree": 6, "disagree": 0}}, "HSE06-D3(BJ) against r²SCAN+rVV10": {"on_each_member's_sign": {"agree": 3, "disagree": 0, "too_close_to_tell": 1}, "on_each_pair's_order": {"agree": 6, "disagree": 0}, "mean_difference": -0.217, "mean_absolute_difference_as_percent_of_the_mean_size": 41.0, "mean_absolute_difference_in_changes_between_members_as_percent_of_their_mean_size": 9.0}, "rev-vdW-DF2 against r²SCAN+rVV10": {"on_each_member's_sign": {"agree": 3, "disagree": 0, "too_close_to_tell": 1}, "on_each_pair's_order": {"agree": 6, "disagree": 0}, "mean_difference": 0.128, "mean_absolute_difference_as_percent_of_the_mean_size": 24.1, "mean_absolute_difference_in_changes_between_members_as_percent_of_their_mean_size": 4.0}, "RPBE against r²SCAN+rVV10": {"on_each_member's_sign": {"agree": 2, "disagree": 1, "too_close_to_tell": 1}, "on_each_pair's_order": {"agree": 6, "disagree": 0}, "mean_difference": 0.775, "mean_absolute_difference_as_percent_of_the_mean_size": 146.2, "mean_absolute_difference_in_changes_between_members_as_percent_of_their_mean_size": 18.7}}}]}